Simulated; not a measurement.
{"formula": "Ga3Ge", "space_group": "Fm-3m", "property": "Bader charges", "method": {"name": "r²SCAN, with Bader's analysis of the density", "program": "our DFT code", "known_error": "In our tests on over 100 crystals, our DFT code's and VASP's mean charges of an element differed by 0.01 e in the median, and by about 0.3 e at most, in perchlorates, where our DFT code's match a calculation with all the electrons."}, "notes": ["Sites are numbered by element in the order of the structure's list, and are given only where an element's atoms differ by 0.05 e or more.", "A Bader charge is not an oxidation state: in a salt it's usually smaller, and in an alloy it also counts how the atoms share the space.", "Our own script averages the atoms' charges, and gives any maximum of the density on a bond between two like atoms of a non-metal or metalloid to those atoms.", "Electrons between the atoms, as in an electride, count as an atom's unless the density has a maximum there."], "caution": "The crystal's structure or ground state is in some doubt; see the notes after the results.", "structure": {"cell": {"a": 6.646}, "sites": [["Ga", "4a", 0, 0, 0], ["Ga", "8c", 0.25, 0.25, 0.25], ["Ge", "4b", 0.5, 0.5, 0.5]], "relaxed_in": "r²SCAN", "starting_structure": "a calculated one from the Alexandria database"}, "values": {"mean_charges_e": {"Ga": 0.08, "Ge": -0.24}, "charges_of_unlike_sites_e": {"Ga1": 0.04, "Ga2": 0.1}, "mean_basin_volumes_Å3": {"Ga": 17.7, "Ge": 20.3}}, "ground_state": {"method": "r²SCAN", "program": "our DFT code", "energy_above_hull_meV_per_atom": 270, "magnetic_order": "none"}, "notes_on_the_results": {"notes": ["The remaining notes are on the crystal's structure and ground state.", "Another structure of this formula, one from the Materials Project in space group Pm-3m, lies 22 meV per atom below the crystal."]}, "run_times": {"this_property": ["Our DFT code, r²SCAN single point with Bader charges (4 atoms, 14×14×14 k-mesh): 8 s on 4 vCPUs (AMD EPYC)."]}}